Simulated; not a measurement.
{"material": "amorphous Ge₀.₇Er₀.₃O₁.₈₅ on GaN", "family": "amorphous insulators on GaN and silicon carbide", "design": {"channel": "GaN", "host": "Ge", "guest": "Er", "share": 0.3, "nitrogen": 0}, "what": "one cell of amorphous Ge₀.₇Er₀.₃O₁.₈₅", "formula": "Er12Ge28O74", "method": "Quenched from the melt with the learned potential PET-MAD, which also gave the vibrations, and relaxed with its cell in r²SCAN (our DFT code). The gap with vibrations is from one snapshot, so its difference from the gap at rest is noisy. A gap is at Γ. It passes over one filled level for every 20 anions, and up to as many empty ones that are spread over fewer than ten atoms. The optical permittivity is from r²SCAN in VASP.", "check_against_measurements": {"summary": "Barriers for holes were compared with 18 photoemission values from three groups, mostly of simple oxides on GaN. A change of insulator within one group's values was 0.63 eV off, against 1.03 eV for predicting no change, but among the metal oxides alone it was hardly better than predicting no change. Barriers for electrons failed the same check (1.6 eV off, no better than no change), and oxynitrides, the interface's own dipole and the other properties are unchecked.", "properties": {"barrier for holes": {"bar": "missed, with an error in a change of 0.63 eV, where 0.5 was allowed and predicting no change gives 1.03", "least_change_taken_as_resolved": "0.65 eV"}}, "failed": {"barrier for electrons": "an error in a change of 1.63 eV, against a bar of 0.50 and 1.60 for predicting no change"}}, "known_limit": "Against 12 measured cases on GaN and SiC, ten of this method's conduction edges were within about 0.8 eV, as often high as low. MgO's was about 3 eV too low, and that of an oxide of Al and Ti 1.5 eV too high. So a change in the barrier for electrons between insulators was no better than predicting none. Where our DFT code holds a lanthanide's 4f shell in the core, it uses pslibrary's PAW files with an added f projector. That projector was set by agreement with VASP, so a repeat in VASP isn't wholly independent.", "caveats": ["The learned potential treated Er as Y. DFT has Er with its 4f shell in the core, so the edges leave out any 4f levels.", "By our own rule, a cell is partly crystallised if its cations' strongest Bragg peak is over half a perfect crystal's. Glassy ones have 0.15 to 0.4 of it, and some lie between.", "The hybrid's gaps of these glasses can miss those of real films by about 2 eV either way. Silica's is 9.9 eV against a measured 8.9 (Afanas'ev and Stesmans, 2000), and MgO's barriers on GaN are 2.3 eV for holes and 0.1 for electrons, against a measured 1.2 and 2.8 (Supardan and colleagues, 2019)."], "quench_ps": 14.7, "partly_crystallised": false, "density_g_cm3": 5.133, "optical_permittivity_zz": 3.021, "gap_ev": {"r2scan": 3.308, "hse06": 4.454, "dielectric_dependent_pbe0": 6.03, "dielectric_dependent_pbe0_with_vibrations": 5.666}, "cations": {"Er": {"anions_around": 6.333, "median_bond_angstrom": 2.284}, "Ge": {"anions_around": 4.071, "median_bond_angstrom": 1.758}}, "largest_force_left_ev_angstrom": 0.056, "structure_from_learned_potential": {"lattice_angstrom": [[12.032, 0.0, 0.0], [0.0, 12.032, 0.0], [0.0, 0.0, 12.032]], "sites_fractional": [["O", 0.7392, 0.2413, 0.5094], ["Er", 0.1981, 0.8813, 0.8967], ["O", 0.0994, 0.0342, 0.9477], ["O", 0.8127, 0.7564, 0.2827], ["Ge", 0.8179, 0.1188, 0.189], ["O", 0.2561, 0.9883, 0.3358], ["Ge", 0.3494, 0.6883, 0.718], ["O", 0.569, 0.0581, 0.9305], ["Ge", 0.9137, 0.7036, 0.1848], ["O", 0.8566, 0.4356, 0.4031], ["O", 0.4408, 0.7145, 0.3162], ["Ge", 0.5859, 0.7371, 0.6002], ["O", 0.0935, 0.985, 0.6768], ["Ge", 0.1968, 0.1196, 0.004], ["O", 0.5692, 0.0464, 0.684], ["O", 0.8158, 0.9964, 0.4571], ["Ge", 0.592, 0.4686, 0.6231], ["Ge", 0.7317, 0.3493, 0.094], ["O", 0.9969, 0.6036, 0.0861], ["Ge", 0.7522, 0.8432, 0.7883], ["O", 0.224, 0.2578, 0.9711], ["O", 0.0633, 0.9488, 0.4325], ["O", 0.8413, 0.9585, 0.7636], ["O", 0.8359, 0.7243, 0.7961], ["O", 0.2901, 0.5436, 0.4106], ["Ge", 0.3005, 0.997, 0.1991], ["O", 0.4059, 0.3932, 0.9199], ["O", 0.0959, 0.369, 0.7687], ["Ge", 0.6958, 0.732, 0.0057], ["O", 0.2642, 0.8004, 0.7448], ["O", 0.0177, 0.2545, 0.4343], ["Ge", 0.0701, 0.4554, 0.8863], ["O", 0.9891, 0.1887, 0.6636], ["O", 0.6479, 0.6072, 0.6154], ["O", 0.4425, 0.7295, 0.6099], ["O", 0.9398, 0.5887, 0.2761], ["O", 0.2092, 0.1067, 0.1503], ["Er", 0.3055, 0.4045, 0.7401], ["Ge", 0.2886, 0.2336, 0.4937], ["O", 0.814, 0.2298, 0.0911], ["O", 0.4429, 0.2029, 0.7881], ["Ge", 0.9716, 0.9064, 0.718], ["Ge", 0.1881, 0.5876, 0.5226], ["O", 0.8549, 0.6655, 0.4853], ["Er", 0.9109, 0.8536, 0.4291], ["Er", 0.9692, 0.7048, 0.93], ["Ge", 0.9835, 0.3883, 0.4603], ["O", 0.689, 0.8527, 0.9204], ["O", 0.4227, 0.1834, 0.5201], ["O", 0.0342, 0.8405, 0.83], ["O", 0.0148, 0.3927, 0.0016], ["Er", 0.6179, 0.7206, 0.2809], ["O", 0.8242, 0.4603, 0.1214], ["O", 0.879, 0.3339, 0.818], ["Ge", 0.7396, 0.1153, 0.4465], ["Er", 0.089, 0.1119, 0.3384], ["O", 0.4291, 0.9418, 0.493], ["O", 0.141, 0.7423, 0.0003], ["O", 0.6894, 0.2043, 0.7782], ["Er", 0.5873, 0.9647, 0.0865], ["Er", 0.9172, 0.6303, 0.6513], ["O", 0.5856, 0.9055, 0.2807], ["Ge", 0.1187, 0.1273, 0.6573], ["Ge", 0.3333, 0.1082, 0.7885], ["O", 0.9502, 0.0934, 0.236], ["O", 0.0455, 0.3927, 0.2248], ["O", 0.7478, 0.01, 0.1319], ["O", 0.9393, 0.8198, 0.6091], ["O", 0.7362, 0.1699, 0.3061], ["O", 0.2315, 0.7344, 0.4582], ["O", 0.4754, 0.455, 0.7066], ["O", 0.646, 0.8308, 0.6916], ["Ge", 0.2895, 0.3866, 0.0041], ["Er", 0.2214, 0.9168, 0.5052], ["O", 0.212, 0.1841, 0.7545], ["O", 0.2199, 0.6657, 0.2279], ["O", 0.5987, 0.0546, 0.4695], ["O", 0.3105, 0.0442, 0.9175], ["O", 0.2941, 0.425, 0.1383], ["Ge", 0.157, 0.767, 0.1426], ["O", 0.9959, 0.5631, 0.8252], ["Er", 0.6864, 0.3567, 0.3676], ["Er", 0.538, 0.5089, 0.8773], ["O", 0.2473, 0.8812, 0.1192], ["Ge", 0.5726, 0.1246, 0.808], ["O", 0.6855, 0.4408, 0.7404], ["Ge", 0.31, 0.676, 0.3455], ["O", 0.678, 0.3684, 0.9531], ["O", 0.6031, 0.773, 0.1072], ["O", 0.1011, 0.477, 0.4454], ["O", 0.4305, 0.0214, 0.1541], ["Ge", 0.555, 0.9248, 0.4157], ["O", 0.191, 0.1194, 0.5288], ["O", 0.2593, 0.3407, 0.5816], ["Ge", 0.7352, 0.3308, 0.8235], ["O", 0.5777, 0.4131, 0.4965], ["O", 0.4174, 0.6354, 0.832], ["O", 0.3469, 0.0207, 0.6721], ["O", 0.2779, 0.5715, 0.6475], ["Ge", 0.8291, 0.5827, 0.3712], ["O", 0.9395, 0.4212, 0.6032], ["O", 0.8361, 0.7376, 0.0571], ["Er", 0.2058, 0.4157, 0.2919], ["O", 0.0254, 0.801, 0.2006], ["O", 0.6657, 0.6081, 0.948], ["Ge", 0.9708, 0.3252, 0.7072], ["O", 0.2499, 0.2505, 0.3566], ["O", 0.6924, 0.5583, 0.333], ["O", 0.2133, 0.4788, 0.9092], ["Ge", 0.97, 0.4621, 0.1259], ["O", 0.6305, 0.3569, 0.1923], ["O", 0.6159, 0.7971, 0.4681], ["Ge", 0.468, 0.0589, 0.5811], ["O", 0.0778, 0.6428, 0.5923]]}, "structure_after_r2scan": {"lattice_angstrom": [[12.107, -0.463, -0.236], [-0.463, 11.794, -0.124], [-0.236, -0.124, 11.862]], "sites_fractional": [["O", 0.742, 0.2507, 0.5246], ["Er", 0.2079, 0.89, 0.8912], ["O", 0.0824, 0.0111, 0.9516], ["O", 0.813, 0.7784, 0.2777], ["Ge", 0.8141, 0.1242, 0.1994], ["O", 0.2501, 0.9854, 0.3342], ["Ge", 0.3581, 0.6811, 0.7308], ["O", 0.5406, 0.0044, 0.9365], ["Ge", 0.9098, 0.7243, 0.1812], ["O", 0.8618, 0.4366, 0.3911], ["O", 0.4543, 0.6508, 0.2582], ["Ge", 0.5906, 0.7223, 0.6002], ["O", 0.1137, 0.0103, 0.7172], ["Ge", 0.1671, 0.1192, 0.0109], ["O", 0.5689, 0.0323, 0.6897], ["O", 0.8136, 0.0088, 0.4701], ["Ge", 0.5723, 0.4379, 0.617], ["Ge", 0.7328, 0.3468, 0.0957], ["O", 0.9942, 0.6215, 0.0842], ["Ge", 0.7699, 0.8278, 0.7767], ["O", 0.165, 0.2631, 0.9869], ["O", 0.0566, 0.9488, 0.4227], ["O", 0.8624, 0.9535, 0.7946], ["O", 0.8482, 0.7103, 0.7796], ["O", 0.291, 0.539, 0.3919], ["Ge", 0.2997, 0.0127, 0.202], ["O", 0.3729, 0.3646, 0.9188], ["O", 0.0914, 0.3749, 0.77], ["Ge", 0.6837, 0.7267, 0.9979], ["O", 0.2896, 0.7912, 0.7778], ["O", 0.0527, 0.2819, 0.4048], ["Ge", 0.0649, 0.466, 0.8862], ["O", 0.0092, 0.1906, 0.6452], ["O", 0.6263, 0.5846, 0.6186], ["O", 0.4611, 0.7441, 0.6473], ["O", 0.9379, 0.6136, 0.2765], ["O", 0.1937, 0.1067, 0.1586], ["Er", 0.2868, 0.4214, 0.7387], ["Ge", 0.2997, 0.2317, 0.4966], ["O", 0.822, 0.237, 0.1024], ["O", 0.4847, 0.2004, 0.8254], ["Ge", 0.9877, 0.9273, 0.7337], ["Ge", 0.2071, 0.6178, 0.4974], ["O", 0.8732, 0.6719, 0.4944], ["Er", 0.8977, 0.8691, 0.4341], ["Er", 0.9679, 0.7112, 0.9262], ["Ge", 0.992, 0.4011, 0.4474], ["O", 0.6832, 0.8265, 0.8896], ["O", 0.4266, 0.1845, 0.5467], ["O", 0.053, 0.8184, 0.8014], ["O", 0.9793, 0.4115, 0.9866], ["Er", 0.6193, 0.7178, 0.2772], ["O", 0.8185, 0.4715, 0.1269], ["O", 0.8728, 0.3281, 0.7932], ["Ge", 0.7338, 0.1206, 0.458], ["Er", 0.0948, 0.1049, 0.3345], ["O", 0.4127, 0.9383, 0.5094], ["O", 0.141, 0.7502, 0.986], ["O", 0.7109, 0.1603, 0.8259], ["Er", 0.5625, 0.9622, 0.1116], ["Er", 0.9769, 0.6748, 0.6483], ["O", 0.5382, 0.8864, 0.2865], ["Ge", 0.1431, 0.1459, 0.6628], ["Ge", 0.3488, 0.1403, 0.8197], ["O", 0.9435, 0.0901, 0.244], ["O", 0.0426, 0.4129, 0.2178], ["O", 0.7245, 0.0175, 0.1432], ["O", 0.9477, 0.8524, 0.6102], ["O", 0.7423, 0.1795, 0.3178], ["O", 0.2842, 0.7424, 0.4209], ["O", 0.4571, 0.417, 0.6976], ["O", 0.6921, 0.8252, 0.6509], ["Ge", 0.2665, 0.3809, 0.0129], ["Er", 0.2085, 0.8968, 0.4865], ["O", 0.2421, 0.2199, 0.7595], ["O", 0.2159, 0.6662, 0.2051], ["O", 0.5942, 0.0514, 0.4682], ["O", 0.294, 0.0754, 0.9388], ["O", 0.2871, 0.4113, 0.1524], ["Ge", 0.1565, 0.7739, 0.1307], ["O", 0.0164, 0.5799, 0.8135], ["Er", 0.6842, 0.3574, 0.367], ["Er", 0.5287, 0.4621, 0.8752], ["O", 0.2589, 0.8899, 0.1122], ["Ge", 0.5797, 0.088, 0.8296], ["O", 0.6588, 0.399, 0.7386], ["Ge", 0.3265, 0.6575, 0.3048], ["O", 0.6831, 0.3573, 0.9499], ["O", 0.6084, 0.7801, 0.105], ["O", 0.0955, 0.5152, 0.4422], ["O", 0.4303, 0.0576, 0.1724], ["Ge", 0.5329, 0.9176, 0.4269], ["O", 0.2005, 0.1102, 0.5334], ["O", 0.249, 0.3401, 0.573], ["Ge", 0.7336, 0.3063, 0.8204], ["O", 0.5616, 0.3908, 0.482], ["O", 0.3977, 0.579, 0.8226], ["O", 0.3461, 0.0331, 0.7111], ["O", 0.2714, 0.5827, 0.6323], ["Ge", 0.8372, 0.5867, 0.3759], ["O", 0.9554, 0.4235, 0.5907], ["O", 0.8287, 0.7362, 0.0466], ["Er", 0.1959, 0.3951, 0.3021], ["O", 0.032, 0.8215, 0.1836], ["O", 0.6329, 0.5944, 0.9521], ["Ge", 0.9704, 0.3224, 0.6922], ["O", 0.2655, 0.236, 0.3547], ["O", 0.6971, 0.5625, 0.3419], ["O", 0.2042, 0.4884, 0.9308], ["Ge", 0.9636, 0.478, 0.1217], ["O", 0.6308, 0.3435, 0.1903], ["O", 0.5852, 0.78, 0.4614], ["Ge", 0.4514, 0.0538, 0.6071], ["O", 0.1249, 0.7254, 0.5507]]}, "run_times": ["r²SCAN and HSE06 on the channel's crystal in our DFT code (4 atoms): 11 s on 16 vCPUs (Intel Xeon).", "melt, quench and vibrations of the glass with PET-MAD, 6 runs (114 atoms): 1,905 to 2,795 s each on 4 vCPUs (AMD EPYC).", "r²SCAN relaxation of the glass in our DFT code, 6 runs (114 atoms): 158 to 923 s each on 16 vCPUs (AMD EPYC, Intel Xeon).", "levels of the glass in our DFT code, once with HSE06 and twice with dielectric-dependent PBE0, 6 runs (114 atoms): 340 to 651 s each on 16 vCPUs (AMD EPYC, Intel Xeon).", "melt and quench of the insulator on the channel with PET-MAD, 10 runs (291 atoms): 856 to 1,694 s each on 16 vCPUs (AMD EPYC, Intel Xeon).", "r²SCAN relaxation of the stack in our DFT code, 10 runs (381 atoms): 420 to 1,597 s each on 16 vCPUs (AMD EPYC, Intel Xeon)."]}